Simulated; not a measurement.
{"formula": "Zr6Ge2Si", "space_group": "P-62m", "property": "orbital make-up of the electronic states", "method": {"name": "r²SCAN, with Löwdin's projections of the states", "program": "our DFT code", "known_error": "In our tests on 61 crystals, our DFT code and VASP agreed within 0.05 eV on a centre and 1 point on a share nine times in ten, but another choice of orbitals often changes a share by 10 to 60% of itself, and typically moves a centre by 0.1 eV, or by 0.3 for an early metal's d and 0.7 for a metal's p."}, "notes": ["Our DFT code projects the states on free atoms' orbitals, made orthogonal by Löwdin's method, and our own script averages over energy, so counts and shares are approximate.", "A shell's centre is the mean energy of the middle 80% of its filled states, over all its element's atoms, and its marks are the means around their 10% and 90% points. Its count includes its share of the bonds, so a formally empty shell has one too.", "Energies are from the Fermi level, and states are counted down to −17 eV. A shell may have gaps between its marks, so its centre is a mean and needn't be a level. Weight in a distant band can pull a mark far out, and the centre too.", "Densities of states are of both spins, and are converged to about 5%, except beside narrow peaks and in dips. Those at the Fermi level are averaged over about 0.1 eV, so beside a steep edge they take in its tail.", "The rest of the states lies in shells that aren't named, such as most elements' outer s, or in no orbital, as between the atoms. Most metals' empty p shells aren't projected on, so their neighbours' counts and shares take in part of that weight."], "values": {"filled_shells": {"Zr 4d": {"electrons_per_atom": 3.1, "centre_eV": -1.49, "lower_mark_eV": -4.7, "upper_mark_eV": -0.3}, "Ge 4s": {"electrons_per_atom": 1.4, "centre_eV": -8.63, "lower_mark_eV": -9.2, "upper_mark_eV": -6.9}, "Ge 4p": {"electrons_per_atom": 3.1, "centre_eV": -2.52, "lower_mark_eV": -4.0, "upper_mark_eV": -1.1}, "Si 3p": {"electrons_per_atom": 3.0, "centre_eV": -2.73, "lower_mark_eV": -4.1, "upper_mark_eV": -1.3}}, "states_at_the_fermi_level_per_eV_per_atom": 0.48, "mean_states_per_eV_per_atom_in_ranges_from_the_fermi_level": {"−1.5 to 0 eV": 0.94, "−0.3 to 0 eV": 1.0, "0 to 0.3 eV": 0.35, "0 to 1.5 eV": 0.63}, "shares_at_the_fermi_level_percent": {"Zr 4d": 86, "Ge 4p": 7, "Si 3p": 1, "the rest": 6}, "states_at_the_fermi_level_per_eV_per_atom_of_its_element": {"Zr 4d": 0.62, "Ge 4s": 0.006, "Ge 4p": 0.15, "Si 3p": 0.05}}, "structure": {"cell": {"a": 7.413, "c": 3.813}, "sites": [["Zr", "3f", 0.2529, 0, 0], ["Zr", "3g", 0.5973, 0, 0.5], ["Ge", "2c", "1/3", "2/3", 0], ["Si", "1b", 0, 0, 0.5]], "relaxed_in": "r²SCAN", "starting_structure": "a calculated one from the Open Quantum Materials Database"}, "ground_state": {"method": "r²SCAN", "program": "our DFT code", "energy_above_hull_meV_per_atom": 20, "magnetic_order": "none"}, "notes_on_the_results": {"notes": ["Within 1.5 eV of the Fermi level the density of states, per eV and atom and averaged over about 0.1 eV, is highest (1.61) at −0.75 eV. It stays above half of that from −1.03 to −0.08 eV. Within 1.5 eV of the Fermi level it is lowest (0.23) at −1.30 eV."]}, "run_times": {"this_property": ["Our DFT code, r²SCAN single point with density of states (9 atoms, 324 k-points, 1,700-point k-mesh for the density of states): 68 s on 4 vCPUs (AMD EPYC)."]}}